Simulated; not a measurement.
{"formula": "La2Rh3AuGe4", "space_group": "P-4m2", "property": "relaxed structure and formation energy", "method": {"name": "r²SCAN", "program": "dft", "known_error": "On alloys and other crystals with few anions or none in our tests, it missed measured formation enthalpies by 0.05 eV per atom and volumes by 1.5% on average. Its competing phases and elements may have used any of our builds. Put on one zero, their energies agreed within 0.13 meV per atom in nine of ten, but about one magnetic run in fifty ended in another state."}, "notes": ["A learned potential took the relaxation's first steps, and DFT finished it. No distortion of lower symmetry was looked for, except any that an order of spins or orbitals brings, so the crystal may be unstable against one.", "The values with spin–orbit coupling rest on a further run, with no atom moved. All the others leave it out.", "The hull is built from a list of measured and predicted phases of these elements, in the same method. Most of those were relaxed by a learned potential and then loosely by DFT, which in a few left the potential's cell as it was.", "In our tests the cohesive energies of 22 transition metals missed by 0.4 eV per atom on average, and a compound carries its elements' errors in proportion.", "The states at the Fermi level are averaged over about 0.1 eV.", "A label such as Rh1 counts that element's sites, in the structure's order.", "The formation energy is relative to double hcp La, fcc Rh, fcc Au and diamond Ge.", "Our list of phases has no other structure of this formula, so none was compared."], "structure": {"cell": {"a": 4.36, "c": 10.093}, "sites": [["La", "2g", 0, 0.5, 0.2592], ["Rh", "1a", 0, 0, 0], ["Rh", "2g", 0, 0.5, 0.6204], ["Au", "1b", 0.5, 0.5, 0], ["Ge", "1c", 0.5, 0.5, 0.5], ["Ge", "1d", 0, 0, 0.5], ["Ge", "2g", 0, 0.5, 0.8624]], "relaxed_in": "r²SCAN", "before_relaxation": {"source": "a calculated one from the Alexandria database", "space_group": "P-4m2", "cell": {"a": 4.368, "c": 10.228}, "sites": [["La", "2g", 0, 0.5, 0.2609], ["Rh", "1a", 0, 0, 0], ["Rh", "2g", 0, 0.5, 0.6216], ["Au", "1b", 0.5, 0.5, 0], ["Ge", "1c", 0.5, 0.5, 0.5], ["Ge", "1d", 0, 0, 0.5], ["Ge", "2g", 0, 0.5, 0.861]]}}, "values": {"formation_energy_eV_per_atom": -0.84, "energy_above_hull_meV_per_atom": 57, "cohesive_energy_eV_per_atom": 5.15, "band_gap_eV": 0.0, "states_at_fermi_level_per_eV_per_atom": 0.6, "unenhanced_sommerfeld_coefficient_mJ_per_K2_per_mol_of_atoms": 1.4, "density_g_per_cm3": 9.29, "volume_Å3_per_atom": 19.19, "magnetic_order": "none", "formation_energy_with_spin_orbit_eV_per_atom": -0.845, "band_gap_with_spin_orbit_eV": 0.0, "states_at_fermi_level_with_spin_orbit_per_eV_per_atom": 0.61, "dimensions_of_bonding": 3, "is_polar": false, "nearest_neighbours_Å": {"Rh–Ge": 2.44, "Au–Ge": 2.58, "La–Ge": 3.26}, "neighbours": {"La": "8 Ge (4 at 3.26 and 4 at 3.32 Å), 6 Rh (4 at 3.31 and 2 at 3.41 Å) and 2 Au at 3.41 Å", "Rh1": "4 Ge at 2.58 Å, 4 Au at 3.08 Å and 4 La at 3.41 Å", "Rh2": "5 Ge (1 at 2.44 and 4 at 2.50 Å) and 4 La at 3.31 Å", "Au": "4 Ge at 2.58 Å, 4 Rh at 3.08 Å and 4 La at 3.41 Å", "Ge1 and Ge2": "4 Rh at 2.50 Å, 4 Ge at 3.08 Å and 4 La at 3.26 Å", "Ge3": "3 Rh (1 at 2.44 and 2 at 2.58 Å), 2 Au at 2.58 Å and 4 La at 3.32 Å"}, "shortest_distances_of_other_pairs_Å": {"Rh–Rh": 3.93}, "lowest_mixture_of_other_formulas": [{"formula": "LaRh2Ge2", "space_group": "I4/mmm", "share_of_atoms": 0.5, "formation_energy_eV_per_atom": -0.967, "structure_is_from": "the Materials Project"}, {"formula": "LaRhAuGe2", "space_group": "P4/nmm", "share_of_atoms": 0.5, "formation_energy_eV_per_atom": -0.827, "structure_is_by_analogy": true}], "energy_above_that_mixture_meV_per_atom": 57}, "notes_on_the_results": {"notes": ["No lower state came from starting with parallel or opposed spins."]}, "run_times": {"relaxation_and_ground_state": ["The learned potential PET-MAD, first guess at the structure, which DFT may not use (10 atoms): 13 s on 4 vCPUs (AMD EPYC).", "r²SCAN single point, 9 runs (10 atoms): from 11 s (192 k-points, light settings) to 26 s (486 k-points) on 4 vCPUs (AMD EPYC), summing to 2.6 min.", "r²SCAN single point, 3 runs (20 atoms, spin-polarised, light settings): from 18 s (98 k-points) to 61 s (128 k-points) on 16 vCPUs (AMD EPYC), summing to 1.7 min.", "r²SCAN relaxation (10 atoms, 196 k-points, 5 steps): 30 s on 4 vCPUs (AMD EPYC).", "r²SCAN relaxation (10 atoms, 486 k-points, 5 steps): 17 s on 16 vCPUs (AMD EPYC).", "r²SCAN single point with band energies (10 atoms, 256 k-points, bands at 126 k-points): 15 s on 16 vCPUs (AMD EPYC).", "r²SCAN single point with density of states (10 atoms, 147 k-points, 1,176-point k-mesh for the density of states): 11 s on 16 vCPUs (AMD EPYC).", "r²SCAN+SOC single point with density of states (10 atoms, 147 k-points, 1,176-point k-mesh for the density of states): 26 s on 16 vCPUs (AMD EPYC).", "Together these used 59 vCPU-minutes."]}}